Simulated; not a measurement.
{"formula": "LiC2O2", "space_group": "C2/m", "property": "point defect", "of": {"defect": "interstitial H"}, "method": {"name": "DD-RSH-CAM supercell at one k-point, with the atoms held where r²SCAN left them after a search in PBEsol, and corrected for its size", "program": "VASP 6.6.1, with our DFT code for the band gap and the permittivities, and pydefect 0.10.1 for the correction", "known_error": "Hydrogen's levels were 0.13 eV from measured ones on average in eight semiconductors, though in wide gaps it came out deep where a shallow state is also seen."}, "notes": ["Charges from +1 to −1 were calculated, in a supercell of 80 atoms whose images lie 9.5 Å apart. There, at one mean-value k-point, away from Γ, VASP relaxed twelve defect structures with PBEsol, and then, with r²SCAN, the best at each charge that the defect held. A relaxation stops, often at its first step in the second functional, once it is predicted to gain under 4 meV more in the first or 8 meV in the second, and that gain is counted. One that runs out of steps may have up to 50 meV left. The size correction (after Kumagai and Oba) uses a static permittivity of 3.7 to 6.2 by axis.", "Only its likeliest places were calculated, so a lower one may have been missed. Only the nearest neighbours are listed, so longer bonds may be left out.", "In our tests on nine oxides of Zn, Cd or main-group metals, DD-RSH-CAM's gap was always wider than the measured one, by 0.7 eV on average. So this gap may be too wide, and levels may lie nearer one edge or both than is given.", "The remaining notes are on the crystal's structure and ground state.", "The gap in r²SCAN is typically 20 to 30% too narrow, by our tests."], "caution": "Some of these results are doubtful; see the notes after them.", "structure": {"cell": {"a": 7.126, "b": 9.53, "c": 3.294, "beta": 101.2}, "sites": [["Li", "4g", 0, 0.1459, 0], ["C", "4h", 0, 0.3914, 0.5], ["C", "4i", 0.3603, 0, 0.334], ["O", "4h", 0, 0.2597, 0.5], ["O", "4i", 0.1925, 0, 0.1342]], "relaxed_in": "r²SCAN", "starting_structure": "a calculated one from the Materials Project"}, "values": {"host_band_gap_eV": 5.56, "stable_charges": [1, -1], "transition_levels": [{"charges": "+1/-1", "above_valence_band_eV": 3.11, "below_conduction_band_eV": 2.44}]}, "ground_state": {"method": "r²SCAN", "program": "our DFT code", "energy_above_hull_meV_per_atom": 294, "magnetic_order": "none"}, "notes_on_the_results": {"notes": ["VASP then ran DD-RSH-CAM on three of the defect's structures and on the perfect cell, with the atoms held. Those are the states that were stable in r²SCAN or might become so, and the hybrid hasn't tested any other charge. The valence-band top is the perfect cell's highest level, moved by r²SCAN's step from its k-point to the true top, and the gap of 5.6 eV is DD-RSH-CAM's by our DFT code. DD-RSH-CAM's share of exact exchange falls from 100% at short range to 36% at long range, which is the inverse of the crystal's electronic permittivity, and is half way between at 0.4 Å.", "As the Fermi level rises through the gap, the defect's charge goes from +1 to −1. (+1/−1) lies 3.11 eV above the valence-band top and 2.44 eV below the conduction-band bottom. It takes more than one electron at once (negative U), and there the charge 0 lies 0.44 eV higher.", "Counting from the valence-band top, the study from r²SCAN's energies, in HSE06's gap of 3.7 eV, has (+1/−1) at 2.05 eV. That puts (+1/−1) 1.65 eV below HSE06's conduction-band bottom.", "At a charge of +1, it has 1 O at 1.09 Å. At a charge of −1, it has 1 C at 1.12 Å.", "At a charge of 0, DD-RSH-CAM leaves a force of 1.1 eV/Å, net of any in the perfect cell, on an atom of a localised state that misses being stable by 0.44 eV, so that state might gain up to some tenths of an eV by relaxing."]}, "run_times": {"this_property": ["Our DFT code, r²SCAN DFPT permittivity and Born charges with their ground state (10 atoms, 144 k-points, further k-points of its own for the field's response): 8 s on 16 vCPUs (Intel Xeon).", "Our DFT code, RPA@r²SCAN dielectric matrix at one q-point with its ground state (10 atoms, 5 k-points, 985 empty bands, 150 eV screening cutoff): 9 s on 16 vCPUs (Intel Xeon).", "Our DFT code, DD-RSH-CAM single point (10 atoms, 96 k-points): 28 s on 16 vCPUs (Intel Xeon).", "Our DFT code, DD-RSH-CAM's screened stand-in single point with band energies (10 atoms, 96 k-points, bands at 2 k-points): 61 s on 16 vCPUs (Intel Xeon).", "Our DFT code, r²SCAN single point (10 atoms, 96 k-points): 6 s on 4 vCPUs (Intel Xeon).", "Our DFT code, HSE06 single point with band energies (10 atoms, 96 k-points, bands at 2 k-points): 62 s on 16 vCPUs (Intel Xeon).", "Our DFT code, r²SCAN single point with band energies (10 atoms, 175 k-points, bands at 4 k-points): 7 s on 4 vCPUs (Intel Xeon).", "Our DFT code, r²SCAN DFPT Γ-point phonons, permittivity and Born charges with their ground state (10 atoms, 144 k-points, further k-points of its own for the field's response): 14 s on 16 vCPUs (Intel Xeon).", "pydefect, finite-size charge corrections, 14 runs: 2 to 3 s each on 4 vCPUs (AMD EPYC), summing to 30 s.", "Its runs, timed or not, include those on the perfect crystal, and the semilocal search for the defect's structures."]}}